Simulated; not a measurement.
{"formula": "Y8CoAg2", "space_group": "Cm", "property": "orbital make-up of the electronic states", "method": {"name": "r²SCAN, with Löwdin's projections of the states", "program": "our DFT code", "known_error": "In our tests on 61 crystals, our DFT code and VASP agreed within 0.05 eV on a centre and 1 point on a share nine times in ten, but another choice of orbitals often changes a share by 10 to 60% of itself, and typically moves a centre by 0.1 eV, or by 0.3 for an early metal's d and 0.7 for a metal's p."}, "notes": ["Our DFT code projects the states on free atoms' orbitals, made orthogonal by Löwdin's method, and our own script averages over energy, so counts and shares are approximate.", "A shell's centre is the mean energy of the middle 80% of its filled states, over all its element's atoms, and its marks are the means around their 10% and 90% points. Its count includes its share of the bonds, so a formally empty shell has one too.", "Energies are from the Fermi level, and states are counted down to −12 eV, or −17 for Y 4d. A shell may have gaps between its marks, so its centre is a mean and needn't be a level. Weight in a distant band can pull a mark far out, and the centre too.", "Densities of states are of both spins, and are converged to about 5%, except beside narrow peaks and in dips. Those at the Fermi level are averaged over about 0.1 eV, so beside a steep edge they take in its tail.", "The rest of the states lies in shells that aren't named, such as most elements' outer s, or in no orbital, as between the atoms. Most metals' empty p shells aren't projected on, so their neighbours' counts and shares take in part of that weight.", "The d shell of Y is wide enough to take in part of the neighbours' states, so its weight in the filled states and at the Fermi level can be too high.", "The remaining notes are on the crystal's structure and ground state.", "r²SCAN puts the magnetic metals Cr, Fe and Co too low in energy beside many of their compounds, so one that has been made can seem unstable, most of all where that element is among its competing phases.", "r²SCAN can give a metal moments that are too large, or that the real one lacks, and can choose the wrong order."], "caution": "The crystal's structure or ground state is in some doubt; see the notes after the results.", "values": {"filled_shells": {"Y 4d": {"electrons_per_atom": 2.1, "centre_eV": -1.23, "lower_mark_eV": -3.1, "upper_mark_eV": -0.2}, "Co 3d": {"electrons_per_atom": 8.0, "centre_eV": -1.69, "lower_mark_eV": -2.1, "upper_mark_eV": -0.9}, "Ag 4d": {"electrons_per_atom": 9.7, "centre_eV": -5.08, "lower_mark_eV": -5.3, "upper_mark_eV": -4.9}}, "states_at_the_fermi_level_per_eV_per_atom": 0.77, "mean_states_per_eV_per_atom_in_ranges_from_the_fermi_level": {"−1.5 to 0 eV": 0.89, "−0.3 to 0 eV": 0.98, "0 to 0.3 eV": 0.94, "0 to 1.5 eV": 1.12}, "shares_at_the_fermi_level_percent": {"Y 4d": 77, "Co 3d": 5, "Ag 4d": 1, "the rest": 16}, "states_at_the_fermi_level_per_eV_per_atom_of_its_element": {"Y 4d": 0.82, "Co 3d": 0.45, "Ag 4d": 0.059}}, "structure": {"cell": {"a": 7.425, "b": 16.055, "c": 6.036, "beta": 121.98}, "sites": [["Y", "2a", 0, 0, 0], ["Y", "2a", 0.4688, 0, 0.6625], ["Y", "4b", -0.0025, 0.1113, 0.489], ["Y", "4b", 0.2343, 0.3029, 0.8089], ["Y", "4b", 0.4642, 0.114, 0.1493], ["Co", "2a", 0.7235, 0, 0.5089], ["Ag", "4b", 0.2267, 0.2196, 0.3093]], "relaxed_in": "r²SCAN", "starting_structure": "a calculated one from the Alexandria database"}, "ground_state": {"method": "r²SCAN", "program": "our DFT code", "energy_above_hull_meV_per_atom": 92, "magnetic_order": "ferromagnetic", "kind_of_order_is_decided_in_this_method": false}, "notes_on_the_results": {"notes": ["Within 1.5 eV of the Fermi level the density of states, per eV and atom and averaged over about 0.1 eV, is highest (1.40) at +0.95 eV. Within 1.5 eV of the Fermi level it is lowest (0.66) at −1.20 eV.", "The remaining notes are on the crystal's structure and ground state.", "The magnetic order is undecided, since no order with opposed spins was tried."]}, "run_times": {"this_property": ["Our DFT code, r²SCAN single point with density of states (11 atoms, 7×7×7 k-mesh, 12×12×12 k-mesh for the density of states, spin-polarised): 18 min on 16 vCPUs (AMD EPYC)."]}}